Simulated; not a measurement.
{"formula": "Nb3B2S", "space_group": "P6_3/mmc", "property": "optical response and colour of a metal", "method": {"name": "r²SCAN", "program": "dft", "known_error": "In our tests on 21 metals, its reflectance near 633 nm missed the measured one by 4 percentage points in the median, but by 19 to 28 in copper, TiN and AuAl₂, and in an earlier test by 38 in VN."}, "notes": ["The spectrum is that of independent particles, without local fields or spin–orbit coupling. The free electrons' damping isn't calculated, but taken as 0.1 eV. The transitions between bands are smeared by 0.1 eV, and their lifetimes, which would smooth peaks and dips, are left out.", "A reflectance is a flat surface's at normal incidence, and the colour is that of its mirror reflection in daylight. They and ε are means over polarisations. The film is free-standing and has that mean ε, and the sunlight is AM1.5G. The sphere is far smaller than the wavelength, and a value for a range is a mean over photon energy.", "The lowest plasmon is taken as the first energy at which ε₁ rises through zero with an ε₂ under 2, or under 5 if that zero is sharp. The strongest peak of energy loss can lie far higher. Over 8 eV ε₁ often grazes zero, so the plasmon can be many eV wide, and another zero could have counted. Its energy hasn't been tested against measurement."], "structure": {"cell": {"a": 3.331, "c": 16.894}, "sites": [["Nb", "2a", 0, 0, 0], ["Nb", "4f", "1/3", "2/3", 0.1465], ["B", "4f", "1/3", "2/3", 0.5777], ["S", "2b", 0, 0, 0.25]], "relaxed_in": "r²SCAN", "starting_structure": "a calculated one from the Open Quantum Materials Database"}, "values": {"unscreened_plasma_energy_of_free_electrons_eV": 4.28, "least_unscreened_plasma_energy_over_polarisations_eV": 4.12, "polarisation_of_plasmon_and_onset": "none, as they are those of the mean ε", "lowest_plasmon_eV": 22.23, "interband_onset_eV": null, "reflectance_percent": {"450 nm": 47, "550 nm": 50, "633 nm": 52, "650 nm": 53}, "permittivity_at_633_nm": {"ε1": 2.2, "ε2": 20}, "interband_ε2": {"0.5 eV": 68, "0.75 eV": 44, "1 eV": 28, "1.25 eV": 21, "1.5 eV": 20, "2 eV": 20, "3 eV": 16, "5 eV": 10}, "colour_CIELAB": {"L*": 76, "a*": 1, "b*": 4, "C*": 4}, "sunlight_absorbed_by_an_opaque_piece_percent": 45, "daylight_through_a_10_nm_film_percent": 25, "width_of_hyperbolic_range_eV": 0.0, "absorption_of_a_small_sphere_in_water_um2_per_um3": {"400 to 700 nm": 13, "700 to 1350 nm": 5.8}, "mean_interband_ε2_from_800_to_2500_nm": 33}, "ground_state": {"method": "r²SCAN", "program": "dft", "energy_above_hull_meV_per_atom": 87, "magnetic_order": "none"}, "notes_on_the_results": {"notes": ["The free electrons' plasma energy is 4.28 eV (4.4 across c and 4.1 along c). The mean ε₁ first rises through zero at 1.32 eV, but with an ε₂ of 21 that is too damped to count as a plasmon. The lowest zero that is sharp, or has little loss, is the plasmon at 22.23 eV.", "The mean ε₂ of the transitions between bands is already over 1 at 0.3 eV, the lowest energy that is looked at, so no onset is given. A clear window, in which it stays under 1 just above the plasmon, is looked for only where the plasmon lies under 5 eV.", "At 633 nm, by axis, ε is 5.1 + 18i across c and −3.7 + 25i along c. Depending on the polarisation, it reflects 49% across c and 60% along c, a contrast of 11 points.", "The absorption of a small sphere of it in water has no strong, clear peak between 0.5 and 5 eV, but rises to 48 μm² per μm³ by 5 eV. The sphere's plasmon needs ε₁ near −3.5 and a small ε₂.", "From 1.68 eV to 2.96 eV, ε₁ is negative for one polarisation and positive for another, and that is the widest of several such stretches. But to count as hyperbolic it has to be larger in size than ε₂ in both, and no such range is 0.05 eV wide. Within that stretch it comes nearest at 2.36 eV, where ε is 5.8 + 16i across c and −4.6 + 18i along c."]}, "run_times": {"this_property": ["r²SCAN single point with independent-particle optics (12 atoms, 507 k-points, 135 bands, k·p interpolation between the k-points): 88 s on 4 vCPUs (AMD EPYC)."]}}